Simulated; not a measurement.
{"formula": "RhGa0.733Mg0.267", "space_group": "Pm-3m", "property": "random alloy", "of": {"alloy": "RhGa1-xMgx", "x": 0.267}, "method": {"name": "r²SCAN on a special quasirandom cell of 60 atoms, at 0 K and without the entropy of mixing", "program": "The DFT code, and icet 4.0 for the arrangement", "known_error": "We have no test on such alloys, and in our tests on eight alloys of two metals, the mixing energy missed the measured or fitted one by 17 meV per atom on average, and by 48 in Cu–Au."}, "notes": ["Neither end member was found to have moments, and the cell was calculated without spin.", "The distances are means over each shared site's 8 nearest atoms."], "values": {"mixing_energy_meV_per_atom": -111.3, "interaction_parameter_eV_per_shared_site": -1.138, "formation_energy_eV_per_atom": -0.769, "density_g_per_cm3": 9.72, "volume_Å3_per_atom": 13.71, "volume_above_vegards_law_percent": -1.0, "mean_nearest_neighbour_distances_Å": {"Rh–Ga": 2.6, "Rh–Mg": 2.65}}, "structure": {"cell": {"a": 3.016}, "sites": [["Rh", "1a", 0, 0, 0], [{"Ga": 0.733, "Mg": 0.267}, "1b", 0.5, 0.5, 0.5]], "relaxed_in": "r²SCAN", "starting_structure": "one between the relaxed RhGa and MgRh, both begun in the structure of RhGa, which is a measured one from the Crystallography Open Database"}, "ground_state": {"method": "r²SCAN", "program": "dft", "energy_above_hull_meV_per_atom": 11}, "notes_on_the_results": {"notes": ["Among measured and predicted phases the hull is of MgRh4Ga3 (R-3m) and MgRh3Ga2 (P-3m1), and lies 122 meV per atom below the end members in this structure, from which the mixing energy is taken.", "The mixing energy takes the end members on the cell's own k-points, and would be −110.7 meV per atom with them on their usual meshes. In our tests on small cells of metals, the k-points left errors of up to 4 meV per atom in the mixing energy.", "The structure is the supercell's average, in RhGa's symmetry, and the atoms lie up to 0.11 Å from its sites. A learned potential took the relaxation's first steps, and DFT finished it.", "The formation energy is relative to fcc Rh, α-Ga and hcp Mg."]}, "run_times": {"this_property": ["r²SCAN single point, 4 runs (2 atoms): from 3 s (2,048 k-points, spin-polarised, light settings) to 6 s (500 k-points, spin-polarised) on 4 vCPUs, summing to 18 s.", "r²SCAN relaxation, 2 runs (2 atoms): 4 s (3,456 k-points, 5 steps) and 8 s (8,788 k-points, 4 steps) on 4 vCPUs.", "r²SCAN single point with band energies (2 atoms, 1,458 k-points, bands at 288 k-points): 7 s on 4 vCPUs (Intel Xeon Platinum 8488C).", "The learned potential PET-MAD, first guess at the structure, which DFT may not use (2 atoms): 8 s on 4 vCPUs (AMD EPYC).", "r²SCAN single point, 6 runs (2 atoms): from 2 s (500 k-points, spin-polarised) to 23 s (4,200 k-points) on 4 vCPUs (AMD EPYC), summing to 54 s.", "r²SCAN single point (60 atoms, 140 k-points): 2.8 min on 16 vCPUs (AMD EPYC).", "r²SCAN relaxation, 2 runs (2 atoms, 4 steps): 4 s (3,456 k-points) and 5 s (6,750 k-points) on 4 vCPUs (AMD EPYC).", "r²SCAN relaxation (60 atoms, 60 k-points, 3 steps): 2.0 min on 16 vCPUs (AMD EPYC).", "r²SCAN single point with band energies (2 atoms, 1,458 k-points, bands at 231 k-points): 3 s on 4 vCPUs (AMD EPYC).", "The learned potential PET-MAD, relaxations of the shaken end members, with the choice of their supercell (60 atoms): 33 s on 4 vCPUs (AMD EPYC).", "icet and the learned potential PET-MAD, search for a special quasirandom structure, and its relaxation to start DFT from (60 atoms): 19 s on 4 vCPUs (AMD EPYC).", "Together these used 87 vCPU-minutes.", "Its runs, timed or not, include those on its pure end members."]}}